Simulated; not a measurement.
{"formula": "HfIr3B4", "space_group": "P6_3/m", "property": "electric field gradients and quadrupole couplings", "method": {"name": "r²SCAN", "program": "dft", "known_error": "These runs use's own PAW data, which differ from the ground state's."}, "notes": ["The gradients are for atoms at rest. Vzz is the tensor's principal value of largest size. A coupling is the size of eQVzz/h, for the isotope's tabulated quadrupole moment Q (Stone, IAEA, INDC(NDS)-0833, 2021). A site's number counts its element's sites in the structure's order.", "Spin–orbit coupling is left out, which can move the gradients at and beside Hf and Ir. In our tests it moved some heavy elements' by next to nothing, and Bi's in Bi₂Se₃ by over half."], "caution": "Some of these results are doubtful; see the notes after them.", "values": {"sites": {"Hf": {"Vzz_1e21_V_per_m2": 1.81, "asymmetry": 0.0, "isotope": "177Hf", "quadrupole_coupling_size_MHz": 147, "highest_NQR_line_MHz": 31.5}, "Ir": {"Vzz_1e21_V_per_m2": 10.8, "asymmetry": 0.48, "Vzz_axis": "along c", "isotope": "191Ir", "quadrupole_coupling_size_MHz": 212, "highest_NQR_line_MHz": 110}, "B1": {"Vzz_1e21_V_per_m2": -1.81, "asymmetry": 0.0, "isotope": "11B", "quadrupole_coupling_size_MHz": 1.78, "highest_NQR_line_MHz": 0.889}, "B2": {"Vzz_1e21_V_per_m2": -0.6, "asymmetry": 0.08, "isotope": "11B", "quadrupole_coupling_size_MHz": 0.587, "highest_NQR_line_MHz": 0.294}}}, "structure": {"cell": {"a": 7.577, "c": 3.509}, "sites": [["Hf", "2c", "1/3", "2/3", 0.25], ["Ir", "6h", 0.3325, 0.0762, 0.25], ["B", "2b", 0, 0, 0], ["B", "6h", 0.4483, 0.3976, 0.25]], "relaxed_in": "r²SCAN", "starting_structure": "a calculated one from the Materials Project"}, "ground_state": {"method": "r²SCAN", "program": "dft", "energy_above_hull_meV_per_atom": 20, "magnetic_order": "none"}, "notes_on_the_results": {"notes": ["By Löwdin's projections in the DFT code, Ir's d orbitals hold 7.79 electrons, and dxy + dx²−y² − (dxz + dyz)/2 − dz² is −0.06, with z along the axis of Vzz. These counts move charge from anions to cations, so they compare only between sites with like neighbours, and to about 0.03 electron. A positive imbalance makes Vzz more positive, but uneven p orbitals, which aren't counted, often outweigh it.", "The gradient at Ir is less sure than the known error says.", "At Hf, B1 and B2, a coarser mesh of k-points may change the gradient by up to a quarter, or by 0.04 × 10²¹ V/m² where it is small."]}, "run_times": {"this_property": ["r²SCAN single point with electric field gradients (16 atoms, 1,350 k-points): 57 s on 4 vCPUs (Intel Xeon).", "r²SCAN single point with electric field gradients on a coarser k-mesh as a check (16 atoms, 686 k-points): 21 s on 4 vCPUs (Intel Xeon).", "r²SCAN single point (16 atoms, 686 k-points): 10 s on 16 vCPUs (AMD EPYC).", "Together these used 7.9 vCPU-minutes."]}}